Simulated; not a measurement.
{"material": "amorphous Al₀.₇Ga₀.₃O₁.₅ on GaN", "family": "amorphous insulators on GaN and silicon carbide", "design": {"channel": "GaN", "host": "Al", "guest": "Ga", "share": 0.3, "nitrogen": 0}, "what": "one cell of amorphous Al₀.₇Ga₀.₃O₁.₅", "formula": "Al35Ga15O75", "method": "Quenched from the melt with the learned potential PET-MAD, which also gave the vibrations, and relaxed with its cell in r²SCAN (our DFT code). The gap with vibrations is from one snapshot, so its difference from the gap at rest is noisy. A gap is at Γ. It passes over one filled level for every 20 anions, and up to as many empty ones that are spread over fewer than ten atoms. Our DFT code is version 0.2.0, and VASP is version 6.6.1, in our patched build r10. PET-MAD gives forces in two ways, as the gradient of its energy and by a quicker direct prediction, which needn't agree with it. This cell was quenched with the gradient, and the glasses in the method's own check against measurements with the direct forces. The optical permittivity is from r²SCAN in VASP.", "check_against_measurements": {"summary": "Barriers for holes were compared with 18 photoemission values from three groups, mostly of simple oxides on GaN. A change of insulator within one group's values was 0.63 eV off, against 1.03 eV for predicting no change, but among the metal oxides alone it was hardly better than predicting no change. Barriers for electrons failed the same check (1.6 eV off, no better than no change), and oxynitrides, the interface's own dipole and the other properties are unchecked.", "properties": {"barrier for holes": {"bar": "missed, with an error in a change of 0.63 eV, where 0.5 was allowed and predicting no change gives 1.03", "least_change_taken_as_resolved": "0.65 eV"}}, "failed": {"barrier for electrons": "an error in a change of 1.63 eV, against a bar of 0.50 and 1.60 for predicting no change"}}, "known_limit": "Against 12 measured cases on GaN and SiC, ten of this method's conduction edges were within about 0.8 eV, as often high as low. MgO's was about 3 eV too low, and that of an oxide of Al and Ti 1.5 eV too high. So a change in the barrier for electrons between insulators was no better than predicting none.", "caveats": ["By our own rule, a cell is partly crystallised if its cations' strongest Bragg peak is over half a perfect crystal's. Glassy ones have 0.15 to 0.4 of it, and some lie between.", "The hybrid's gaps of these glasses can miss those of real films by about 2 eV either way. Silica's is 9.9 eV against a measured 8.9 (Afanas'ev and Stesmans, 2000), and MgO's barriers on GaN are 2.3 eV for holes and 0.1 for electrons, against a measured 1.2 and 2.8 (Supardan and colleagues, 2019)."], "quench_ps": 14.4, "partly_crystallised": false, "density_g_cm3": 3.594, "optical_permittivity_zz": 2.854, "gap_ev": {"r2scan": 3.679, "hse06": 4.815, "dielectric_dependent_pbe0": 6.578, "dielectric_dependent_pbe0_with_vibrations": 6.339}, "cations": {"Al": {"anions_around": 4.514, "median_bond_angstrom": 1.806}, "Ga": {"anions_around": 4.4, "median_bond_angstrom": 1.879}}, "largest_force_left_ev_angstrom": 0.036, "structure_from_learned_potential": {"lattice_angstrom": [[11.382, 0.0, 0.0], [0.0, 11.382, 0.0], [0.0, 0.0, 11.382]], "sites_fractional": [["O", 0.508, 0.1556, 0.1482], ["O", 0.8254, 0.9975, 0.4291], ["O", 0.8463, 0.4401, 0.068], ["O", 0.5282, 0.3122, 0.3551], ["Al", 0.4179, 0.1776, 0.6504], ["O", 0.9904, 0.2019, 0.4318], ["Al", 0.3132, 0.2862, 0.9016], ["O", 0.4055, 0.0313, 0.5983], ["Al", 0.0391, 0.6242, 0.8089], ["O", 0.2703, 0.6009, 0.1433], ["O", 0.1779, 0.0364, 0.4131], ["O", 0.1682, 0.0515, 0.6364], ["Al", 0.6162, 0.7861, 0.522], ["O", 0.0198, 0.0253, 0.2342], ["Al", 0.977, 0.451, 0.1517], ["O", 0.1226, 0.2583, 0.6475], ["Al", 0.5313, 0.5285, 0.8711], ["Al", 0.0438, 0.1384, 0.9644], ["Al", 0.3927, 0.5134, 0.1998], ["Al", 0.2578, 0.0877, 0.2928], ["Ga", 0.3733, 0.874, 0.1316], ["Ga", 0.9942, 0.1931, 0.2403], ["Ga", 0.1093, 0.146, 0.523], ["Al", 0.4676, 0.7474, 0.3363], ["O", 0.8955, 0.8155, 0.2191], ["Al", 0.6897, 0.4555, 0.1261], ["Ga", 0.815, 0.4487, 0.9049], ["O", 0.8798, 0.9433, 0.8647], ["Al", 0.2442, 0.666, 0.288], ["O", 0.1993, 0.834, 0.5876], ["O", 0.6078, 0.0908, 0.3937], ["Al", 0.5066, 0.3043, 0.0562], ["O", 0.973, 0.6059, 0.1712], ["O", 0.7889, 0.0667, 0.6658], ["Ga", 0.8552, 0.62, 0.5275], ["O", 0.4799, 0.3875, 0.9098], ["Al", 0.283, 0.9448, 0.6696], ["Al", 0.1629, 0.6843, 0.0533], ["O", 0.7709, 0.7776, 0.5564], ["O", 0.5668, 0.1923, 0.6929], ["O", 0.5552, 0.6909, 0.635], ["O", 0.2487, 0.467, 0.5187], ["Al", 0.5529, 0.0712, 0.0182], ["Al", 0.9151, 0.0328, 0.7421], ["O", 0.4905, 0.7906, 0.1893], ["O", 0.9939, 0.6758, 0.5864], ["O", 0.7591, 0.309, 0.854], ["O", 0.9672, 0.4652, 0.5102], ["O", 0.1714, 0.204, 0.2352], ["O", 0.0509, 0.7833, 0.7858], ["O", 0.1582, 0.6052, 0.9174], ["Al", 0.4764, 0.7269, 0.7647], ["Ga", 0.7603, 0.1443, 0.3931], ["O", 0.5561, 0.6967, 0.8964], ["O", 0.9508, 0.9311, 0.6282], ["O", 0.6681, 0.5274, 0.9674], ["O", 0.6175, 0.7017, 0.3826], ["O", 0.9073, 0.5567, 0.8365], ["O", 0.8208, 0.1566, 0.2455], ["Ga", 0.635, 0.0453, 0.7141], ["O", 0.8655, 0.6479, 0.3685], ["Ga", 0.1052, 0.5529, 0.5287], ["Al", 0.5131, 0.172, 0.2991], ["Ga", 0.3324, 0.9068, 0.9022], ["O", 0.6286, 0.9458, 0.5801], ["Ga", 0.9252, 0.933, 0.3234], ["O", 0.5177, 0.4598, 0.1291], ["O", 0.3186, 0.3961, 0.2756], ["Al", 0.2533, 0.5493, 0.8093], ["O", 0.9562, 0.3562, 0.275], ["O", 0.7123, 0.0532, 0.0427], ["O", 0.2273, 0.9854, 0.8166], ["O", 0.0067, 0.7518, 0.0066], ["O", 0.7262, 0.5236, 0.5297], ["O", 0.3299, 0.1901, 0.7732], ["O", 0.2677, 0.3987, 0.8], ["Ga", 0.1866, 0.8745, 0.4296], ["O", 0.1289, 0.7671, 0.1948], ["Al", 0.0008, 0.7015, 0.3012], ["Al", 0.7469, 0.9368, 0.9419], ["Al", 0.7999, 0.9318, 0.568], ["Al", 0.5958, 0.5394, 0.6098], ["O", 0.3979, 0.0869, 0.3578], ["O", 0.767, 0.7936, 0.9978], ["O", 0.5994, 0.4687, 0.7437], ["Al", 0.9215, 0.3459, 0.4275], ["Al", 0.2273, 0.3303, 0.1628], ["O", 0.1115, 0.4043, 0.1022], ["Al", 0.4973, 0.0026, 0.4707], ["O", 0.5299, 0.1921, 0.9311], ["O", 0.1232, 0.6218, 0.3745], ["Al", 0.8801, 0.7196, 0.0994], ["O", 0.2995, 0.8023, 0.3421], ["O", 0.3971, 0.5974, 0.7989], ["O", 0.2624, 0.9832, 0.1792], ["Al", 0.1713, 0.1399, 0.7701], ["Ga", 0.1131, 0.9249, 0.1445], ["O", 0.3407, 0.3055, 0.0565], ["Al", 0.6611, 0.6819, 0.0084], ["O", 0.4438, 0.96, 0.0074], ["O", 0.9394, 0.1923, 0.0637], ["Ga", 0.6031, 0.3009, 0.8199], ["O", 0.1757, 0.2053, 0.9228], ["O", 0.2676, 0.8071, 0.015], ["Ga", 0.2425, 0.3615, 0.6412], ["O", 0.3876, 0.8487, 0.7574], ["Al", 0.7818, 0.1888, 0.0971], ["O", 0.0686, 0.9825, 0.9997], ["O", 0.4874, 0.8519, 0.4507], ["O", 0.6709, 0.3009, 0.094], ["Al", 0.6463, 0.4033, 0.4158], ["O", 0.7683, 0.2988, 0.4468], ["O", 0.1437, 0.5683, 0.7002], ["Al", 0.7271, 0.6281, 0.3042], ["Al", 0.0107, 0.8686, 0.9086], ["O", 0.6993, 0.4759, 0.2872], ["O", 0.7298, 0.6446, 0.1467], ["O", 0.0302, 0.8335, 0.4032], ["Ga", 0.3862, 0.3967, 0.4323], ["O", 0.3613, 0.2797, 0.5521], ["O", 0.6271, 0.9665, 0.851], ["O", 0.5201, 0.467, 0.4986], ["O", 0.3946, 0.6067, 0.3254], ["O", 0.0136, 0.1211, 0.8109], ["Al", 0.0484, 0.8115, 0.6317]]}, "structure_after_r2scan": {"lattice_angstrom": [[11.159, 0.294, 0.095], [0.294, 11.547, -0.213], [0.095, -0.213, 11.453]], "sites_fractional": [["O", 0.5099, 0.1623, 0.1484], ["O", 0.8368, 0.0035, 0.4349], ["O", 0.8433, 0.4434, 0.0663], ["O", 0.5298, 0.3162, 0.3592], ["Al", 0.4119, 0.1817, 0.6551], ["O", 0.9954, 0.2065, 0.4278], ["Al", 0.2971, 0.2748, 0.9051], ["O", 0.4031, 0.037, 0.5953], ["Al", 0.0386, 0.6117, 0.8134], ["O", 0.2645, 0.5884, 0.1408], ["O", 0.1818, 0.0389, 0.4134], ["O", 0.1595, 0.0527, 0.634], ["Al", 0.6128, 0.7911, 0.519], ["O", 0.0341, 0.0196, 0.2274], ["Al", 0.9719, 0.4462, 0.151], ["O", 0.1208, 0.2626, 0.654], ["Al", 0.5394, 0.5401, 0.8783], ["Al", 0.038, 0.1256, 0.9637], ["Al", 0.386, 0.5028, 0.2039], ["Al", 0.259, 0.0859, 0.2916], ["Ga", 0.3892, 0.8697, 0.1158], ["Ga", 0.9967, 0.187, 0.2366], ["Ga", 0.1107, 0.1528, 0.5254], ["Al", 0.4722, 0.7467, 0.3262], ["O", 0.8921, 0.8163, 0.2269], ["Al", 0.6854, 0.4496, 0.1245], ["Ga", 0.8062, 0.4593, 0.9048], ["O", 0.8794, 0.931, 0.8642], ["Al", 0.2478, 0.6746, 0.276], ["O", 0.2075, 0.8352, 0.5841], ["O", 0.6098, 0.0966, 0.3949], ["Al", 0.5078, 0.3076, 0.0518], ["O", 0.986, 0.6041, 0.1607], ["O", 0.7881, 0.0589, 0.6687], ["Ga", 0.8595, 0.6231, 0.5235], ["O", 0.4998, 0.3984, 0.9125], ["Al", 0.284, 0.9491, 0.6675], ["Al", 0.1215, 0.6438, 0.0737], ["O", 0.7733, 0.7777, 0.5483], ["O", 0.5641, 0.1939, 0.6954], ["O", 0.5521, 0.7022, 0.6323], ["O", 0.2461, 0.4667, 0.5162], ["Al", 0.5526, 0.0771, 0.0156], ["Al", 0.9139, 0.02, 0.7456], ["O", 0.5076, 0.7697, 0.1653], ["O", 0.008, 0.6704, 0.5777], ["O", 0.7626, 0.3194, 0.8477], ["O", 0.9704, 0.4654, 0.5], ["O", 0.1738, 0.2017, 0.2308], ["O", 0.0601, 0.7665, 0.787], ["O", 0.1504, 0.5945, 0.9278], ["Al", 0.4748, 0.7281, 0.7702], ["Ga", 0.7629, 0.1467, 0.4004], ["O", 0.5438, 0.7076, 0.9085], ["O", 0.9536, 0.9149, 0.633], ["O", 0.6586, 0.5438, 0.989], ["O", 0.6157, 0.697, 0.3843], ["O", 0.9014, 0.5584, 0.8369], ["O", 0.8217, 0.1483, 0.2503], ["Ga", 0.63, 0.0439, 0.7122], ["O", 0.8748, 0.6409, 0.3637], ["Ga", 0.1058, 0.5506, 0.4992], ["Al", 0.5142, 0.1778, 0.2991], ["Ga", 0.3303, 0.9181, 0.8997], ["O", 0.6282, 0.9479, 0.574], ["Ga", 0.9343, 0.9405, 0.3173], ["O", 0.5154, 0.4481, 0.1356], ["O", 0.3154, 0.3917, 0.2801], ["Al", 0.2597, 0.5415, 0.825], ["O", 0.9506, 0.3525, 0.2696], ["O", 0.7131, 0.052, 0.0411], ["O", 0.2182, 0.9879, 0.8128], ["O", 0.99, 0.748, 0.0077], ["O", 0.7287, 0.5313, 0.5205], ["O", 0.3238, 0.178, 0.7794], ["O", 0.2788, 0.3919, 0.8107], ["Ga", 0.1892, 0.8803, 0.4292], ["O", 0.1297, 0.7637, 0.1894], ["Al", 0.0009, 0.7084, 0.2975], ["Al", 0.7415, 0.9314, 0.9393], ["Al", 0.8052, 0.9285, 0.5642], ["Al", 0.5996, 0.5501, 0.6115], ["O", 0.3987, 0.0978, 0.3573], ["O", 0.7441, 0.8013, 0.0117], ["O", 0.6189, 0.5009, 0.7491], ["Al", 0.9201, 0.3471, 0.4221], ["Al", 0.2278, 0.3267, 0.1659], ["O", 0.1126, 0.4026, 0.1025], ["Al", 0.4983, 0.011, 0.4653], ["O", 0.53, 0.1949, 0.9301], ["O", 0.1284, 0.6243, 0.3599], ["Al", 0.8624, 0.7301, 0.102], ["O", 0.3051, 0.8053, 0.3327], ["O", 0.396, 0.6011, 0.8015], ["O", 0.277, 0.9775, 0.1823], ["Al", 0.1608, 0.1411, 0.7685], ["Ga", 0.1361, 0.9137, 0.129], ["O", 0.34, 0.3048, 0.0514], ["Al", 0.6281, 0.7022, 0.0434], ["O", 0.4494, 0.9662, 0.004], ["O", 0.938, 0.186, 0.0691], ["Ga", 0.6067, 0.2974, 0.8244], ["O", 0.162, 0.2024, 0.9256], ["O", 0.27, 0.824, 0.0123], ["Ga", 0.223, 0.381, 0.6519], ["O", 0.3912, 0.8564, 0.7553], ["Al", 0.7808, 0.1788, 0.1041], ["O", 0.0675, 0.9731, 0.9955], ["O", 0.4933, 0.8638, 0.4311], ["O", 0.6763, 0.2967, 0.0904], ["Al", 0.646, 0.41, 0.4153], ["O", 0.7678, 0.3029, 0.4471], ["O", 0.1482, 0.542, 0.7126], ["Al", 0.7321, 0.6221, 0.3074], ["Al", 0.0123, 0.8555, 0.9102], ["O", 0.699, 0.475, 0.2843], ["O", 0.7329, 0.6572, 0.1595], ["O", 0.0353, 0.8368, 0.3989], ["Ga", 0.3883, 0.3917, 0.4426], ["O", 0.3572, 0.2876, 0.5649], ["O", 0.6252, 0.9715, 0.8478], ["O", 0.5192, 0.471, 0.5077], ["O", 0.3991, 0.611, 0.314], ["O", 0.0023, 0.1167, 0.8131], ["Al", 0.0607, 0.7997, 0.636]]}, "run_times": ["r²SCAN and HSE06 on the channel's crystal in our DFT code (4 atoms): 11 s on 16 vCPUs (Intel Xeon).", "melt and quench of the insulator on the channel with PET-MAD, 10 runs (302 atoms): 811 to 1,834 s each on 16 vCPUs (AMD EPYC, Intel Xeon).", "r²SCAN relaxation of the stack in our DFT code, 10 runs (392 atoms): 321 to 661 s each on 16 vCPUs (AMD EPYC, Intel Xeon).", "melt, quench and vibrations of the glass with PET-MAD, on its energy's gradient, 6 runs (125 atoms): 5,572 to 5,765 s each on 4 vCPUs (AMD EPYC).", "r²SCAN relaxation of the glass in our DFT code, 6 runs (125 atoms): 160 to 303 s each on 16 vCPUs (AMD EPYC, Intel Xeon).", "levels of the glass in our DFT code, once with HSE06 and twice with dielectric-dependent PBE0, 6 runs (125 atoms): 225 to 389 s each on 16 vCPUs (AMD EPYC, Intel Xeon)."]}